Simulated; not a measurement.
{"formula": "Tl3Ni2F7", "space_group": "Cmmm", "property": "one free layer's structure and bands, and the energy to peel it off the crystal", "method": {"name": "r²SCAN+U+rVV10 (U = 2.4 eV on Ni), with HSE06 for the gap that is marked so", "program": "dft", "known_error": "Layers with moments or a Hubbard U are all but untested against measurement, and in our tests of r²SCAN+rVV10 on others its exfoliation energies lay within the wide scatter of measurements for three crystals and 35% under the one measurement for a fourth, the gaps of 11 monolayers were on average a fifth narrower than tunnelling spectra give on a substrate (which itself narrows them), and the ionisation energies of three dichalcogenides were within 0.15 eV of the usual values on a substrate, so that with the narrow gaps their affinities came out 0.4 to 0.6 eV too large, while wide-gap BN's ionisation energy was 1.5 eV too small. Those tests were all without HSE06."}, "notes": ["The gap is called direct or indirect in the zone of the layer's magnetic cell.", "The layer's gap and levels depend on the Hubbard U, and on the program: in our tests on three such layers, two programs' gaps differed by 0.03 to 0.5 eV.", "The layer's other figures leave out spin–orbit coupling.", "The free layer keeps the order of spins that it has within the crystal, and no other was tried.", "The layer was relaxed with about 14 Å of vacuum between its images, keeping its symmetry, and wasn't tested for distortions or unstable vibrations. Its cell is converged to about 0.3% by its stress, with any steps made between relaxations in fixed cells.", "The space group and the ground state are the bulk crystal's, as are the sizes of the errors in the later notes, though their warnings about the method hold for the layer too.", "The remaining notes are on the crystal's structure and ground state.", "In our tests on five chlorides and bromides, the gap in r²SCAN with a U was up to 1.5 eV too narrow. We have tested no fluoride, whose gap may be several eV too narrow.", "With spin–orbit coupling a gap in r²SCAN+U+rVV10 is usually too narrow, so it needn't be nearer the real one than the gap without.", "r²SCAN+U+rVV10 can choose the wrong magnetic order, or give one to a crystal that really has none."], "caution": "Some of these results are doubtful; see the notes after them.", "values": {"exfoliation_energy_meV_per_Å2": 21.6, "exfoliation_energy_meV_per_atom": 29, "exfoliation_energy_from_a_better_stacking_meV_per_Å2": 26.8, "layer_band_gap_eV": 3.9, "layer_gap_is_direct": null, "layer_least_direct_gap_eV": 3.94, "layer_least_direct_gap_at": "M", "layer_band_gap_hse06_eV": 4.59, "layer_band_gap_with_spin_orbit_eV": 3.79, "layer_ionisation_energy_eV": 5.94, "layer_electron_affinity_eV": 2.03, "layer_magnetic_order": "antiferromagnetic", "layer_thickness_between_outermost_nuclei_Å": 8.27, "layer_strain_when_freed_percent": {"least": -0.8, "greatest": 0.3}, "layer_spacing_in_the_crystal_Å": 11.0, "shortest_contact_between_layers_Å": 3.46}, "structure": {"free_layer": {"layer_group_in_its_standard_setting": "p4/mmm", "cell": {"a": 5.688, "b": 5.688, "gamma": 90.0}, "columns": ["element", "x", "y", "height_Å", "moment_within_its_sphere_μB"], "atoms": [["Tl", 0.0, 0.0, -4.134, 0.0], ["Tl", 0.5, 0.5, -4.134, 0.0], ["Tl", 0.0, 0.0, 0.0, 0.0], ["Tl", 0.5, 0.5, 0.0, 0.0], ["Tl", 0.0, 0.0, 4.134, 0.0], ["Tl", 0.5, 0.5, 4.134, 0.0], ["Ni", 0.0, 0.5, -2.051, -1.72], ["Ni", 0.5, 0.0, -2.051, 1.72], ["Ni", 0.0, 0.5, 2.051, 1.72], ["Ni", 0.5, 0.0, 2.051, -1.72], ["F", 0.0, 0.5, -4.01, -0.04], ["F", 0.5, 0.0, -4.01, 0.04], ["F", 0.25, 0.25, -2.082, 0.0], ["F", 0.25, 0.75, -2.082, 0.0], ["F", 0.75, 0.25, -2.082, 0.0], ["F", 0.75, 0.75, -2.082, 0.0], ["F", 0.0, 0.5, 0.0, 0.0], ["F", 0.5, 0.0, 0.0, 0.0], ["F", 0.25, 0.25, 2.082, 0.0], ["F", 0.25, 0.75, 2.082, 0.0], ["F", 0.75, 0.25, 2.082, 0.0], ["F", 0.75, 0.75, 2.082, 0.0], ["F", 0.0, 0.5, 4.01, 0.04], ["F", 0.5, 0.0, 4.01, -0.04]], "relaxed_in": "r²SCAN+U+rVV10 (U = 2.4 eV on Ni)"}, "bulk_crystal": {"cell": {"a": 4.054, "b": 21.994, "c": 4.011}, "sites": [["Tl", "2a", 0, 0, 0], ["Tl", "4i", 0, 0.1863, 0], ["Ni", "4j", 0, 0.4068, 0.5], ["F", "2c", 0.5, 0, 0.5], ["F", "4i", 0, 0.4059, 0], ["F", "4j", 0, 0.0942, 0.5], ["F", "4j", 0, 0.3175, 0.5]], "relaxed_in": "r²SCAN+U+rVV10 (U = 2.4 eV on Ni)", "starting_structure": "a calculated one from the Alexandria database"}}, "ground_state": {"method": "r²SCAN+U+rVV10", "program": "dft", "energy_above_hull_meV_per_atom": 7, "magnetic_order": "antiferromagnetic"}, "notes_on_the_results": {"notes": ["By an estimate from runs of rigid layers, the crystal would gain 5.2 meV/Å² by sliding its layers to another stacking.", "The layer's gap comes out indirect, with its valence top at M and its conduction bottom at Γ, but by under 0.1 eV, too little for the method to settle.", "In HSE06, by the DFT code, at the same positions and without spin–orbit coupling, the layer's gap is 4.59 eV. The crystal's gap in HSE06 is 4.05 eV.", "In the DFT code's r²SCAN+U+rVV10, the layer's gap is 3.79 eV with spin–orbit coupling and 3.90 eV without. The run with the coupling was started with the spins along the layer's normal.", "The cell given is the layer's magnetic one, with 2 times the area of its chemical cell.", "The shortest contact between the crystal's layers is Tl–Tl, which may be partly a chemical bond, unlike those in the van der Waals crystals of our tests."]}, "run_times": {"this_property": ["r²SCAN+U+rVV10 single point, 6 runs (24 atoms, 48 k-points, spin-polarised): 11 to 19 s each on 16 vCPUs, summing to 91 s.", "r²SCAN+U+rVV10 single point, 17 runs (24 atoms, spin-polarised): from 21 s (16 k-points, cell with vacuum) to 1.8 min (48 k-points) on 4 vCPUs, summing to 12 min.", "r²SCAN+U+rVV10 single point, 3 runs (24 atoms, 48 k-points, spin-polarised): 3 s each on one H100 GPU, summing to 9 s.", "r²SCAN+U+rVV10 relaxation in a fixed cell (24 atoms, 16 k-points, spin-polarised, cell with vacuum, 4 steps): 4 s on one H100 GPU.", "r²SCAN+U+rVV10 relaxation in a fixed cell, 3 runs (24 atoms, 16 k-points, spin-polarised, cell with vacuum): from 26 s (4 steps) to 45 s (3 steps) on 4 vCPUs, summing to 98 s.", "r²SCAN+U+rVV10 single point with band energies, 11 runs (24 atoms, 16 k-points, spin-polarised, cell with vacuum): from 16 s (bands at 10 k-points) to 47 s (bands at 29 k-points) on 16 vCPUs (Intel Xeon), summing to 5.3 min.", "HSE06 single point with band energies (24 atoms, 16 k-points, bands at 1 k-point, spin-polarised, cell with vacuum): 45 s on 32 vCPUs (Intel Xeon).", "HSE06 single point with band energies (24 atoms, 18 k-points, bands at 3 k-points, spin-polarised): 38 s on 16 vCPUs (AMD EPYC).", "r²SCAN+U+rVV10+SOC single point with band energies, 2 runs (24 atoms, 16 k-points, cell with vacuum): 83 s (with a search for the band edges over many further k-points) and 2.3 min (bands at 11 k-points) on 16 vCPUs (Intel Xeon).", "Together these used 4.3 vCPU-hours and 13 s of an H100."]}}